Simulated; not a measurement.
{"formula": "CaP2O6", "space_group": "Cc", "property": "point defect", "of": {"defect": "Ca vacancy", "site": ["Ca", "4a", 0, 0.0526, 0]}, "method": {"name": "r²SCAN supercell at one k-point, searched from several starting structures in PBEsol, corrected for its size, and set against HSE06's band edges", "program": "VASP 6.6.1, with our DFT code for the band edges and the permittivity, and pydefect 0.10.1 for the correction"}, "notes": ["Only the nearest neighbours are listed, so longer bonds may be left out.", "The remaining notes are on the crystal's structure and ground state.", "A real form can lie above another if it is made at high pressure or temperature. DFT can also misrank two forms, as r²SCAN puts rutile above anatase, and hcp Co above bcc.", "The gap in r²SCAN is typically 20 to 30% too narrow, by our tests."], "caution": "Some of these results are doubtful; see the notes after them.", "structure": {"cell": {"a": 13.694, "b": 20.015, "c": 6.757, "beta": 94.62}, "sites": [["Ca", "4a", 0, 0.0526, 0], ["Ca", "4a", -0.0005, 0.432, 0.508], ["Ca", "4a", 0.2429, 0.3096, 0.5157], ["Ca", "4a", 0.2569, 0.1919, 0.9923], ["P", "4a", 0.0733, 0.2939, 0.1738], ["P", "4a", 0.0854, 0.1681, 0.6642], ["P", "4a", 0.1696, 0.0703, 0.3736], ["P", "4a", 0.1854, 0.4452, 0.8353], ["P", "4a", 0.3173, 0.445, 0.1964], ["P", "4a", 0.3497, 0.0674, 0.6288], ["P", "4a", 0.4196, 0.1774, 0.3646], ["P", "4a", 0.4368, 0.3131, 0.8367], ["O", "4a", 0.0163, 0.2299, 0.2362], ["O", "4a", 0.0295, 0.3059, 0.951], ["O", "4a", 0.0558, 0.3516, 0.3047], ["O", "4a", 0.0768, 0.146, 0.873], ["O", "4a", 0.1029, 0.0159, 0.2922], ["O", "4a", 0.109, 0.4895, 0.9065], ["O", "4a", 0.1126, 0.1048, 0.5414], ["O", "4a", 0.1565, 0.2236, 0.6451], ["O", "4a", 0.1522, 0.3902, 0.6963], ["O", "4a", 0.1785, 0.2745, 0.1696], ["O", "4a", 0.2069, 0.1196, 0.2351], ["O", "4a", 0.2505, 0.4124, 0.0183], ["O", "4a", 0.2586, 0.0347, 0.502], ["O", "4a", 0.2658, 0.4856, 0.7288], ["O", "4a", 0.3183, 0.1124, 0.7867], ["O", "4a", 0.3172, 0.4007, 0.3732], ["O", "4a", 0.3396, 0.2787, 0.8297], ["O", "4a", 0.3515, 0.2301, 0.4209], ["O", "4a", 0.4037, 0.1073, 0.4674], ["O", "4a", 0.4174, 0.0121, 0.6981], ["O", "4a", 0.4175, 0.4629, 0.1406], ["O", "4a", 0.4217, 0.1623, 0.1483], ["O", "4a", 0.4393, 0.3802, 0.745], ["O", "4a", 0.4789, 0.3134, 0.0656]], "relaxed_in": "r²SCAN", "starting_structure": "a measured one from the Crystallography Open Database"}, "values": {"stable_charges": null, "transition_levels": null, "formation_energy_with_fermi_level_at_valence_band_top_eV": null, "formation_energy_with_fermi_level_in_mid_gap_eV": null}, "ground_state": {"method": "r²SCAN", "program": "our DFT code", "energy_above_hull_meV_per_atom": 18, "magnetic_order": "none"}, "notes_on_the_results": {"notes": ["Charges from +4 to −2 were calculated, in a supercell of 144 atoms whose images lie 13.5 Å apart. There, at one mean-value k-point, away from Γ, VASP relaxed 65 defect structures with PBEsol, and then, with r²SCAN, the best at each charge that the defect held. A relaxation stops, often at its first step in the second functional, once it is predicted to gain under 4 meV more in the first or 8 meV in the second, and that gain is counted. One that runs out of steps may have up to 50 meV left. The size correction (after Kumagai and Oba) uses a static permittivity of 5.8 to 13.6 by axis. Of three sites it is on the one that is lowest at a charge of −2, by 0.19 and 0.35 eV in PBEsol. Its other charges were started only there, and on another site its levels may differ. Of the four sites that Ca has, only three were calculated.", "The band edges are HSE06's, by our DFT code, 7.7 eV apart. Aligned by the mean electrostatic potential, HSE06's valence-band top lies 0.84 eV below r²SCAN's, and its conduction-band bottom 0.35 eV above r²SCAN's, whose gap is 6.50 eV with the supercell's settings. Unless it is said below, a deep level stays put while those edges move, so its depth changes by that edge's shift.", "The defect's levels aren't settled, since at a charge of 0 a run didn't finish or didn't settle.", "The study goes on without counting those runs of the defect, so none of the numbers below is settled. As the Fermi level rises through the gap, the defect's charge goes from +2 to −1, then −2. (+2/−1) isn't settled: it comes out 0.46 eV above the valence-band top and 7.23 eV below the conduction-band bottom, but would move towards the trapped hole's level by as much as that one is too deep, divided by its change of charge. The crossing (+2/−2) doesn't depend on that, and lies 1.03 eV above the valence-band top. (−1/−2) lies 2.73 eV above the valence-band top and 4.96 eV below the conduction-band bottom: its hole traps itself on a single O (one with 1 Ca and 1 P neighbours). That comes from the closed shell's own orbital, counted from the band edge, which avoids the self-interaction that spreads such a carrier. This level moves with that edge, so HSE06's shift is no part of its depth.", "At a charge of −2, its 7 nearest O (at first 2.34 to 2.74 Å away) move by 0.1 to 0.4 Å outwards. At a charge of +2, one O atom nearby moves 2.8 Å, into the empty site, and then has 2 O at 1.44 to 1.50 Å. At a charge of −1 the defect has the trapped hole. 79% of its orbital is on one O, with 15% on another O nearby. The first O's bond to P, of 1.46 Å, lengthens by 0.09 Å, and its bond to Ca, of 2.99 Å, lengthens by 0.29 Å.", "Formation energy, not settled: 0.04 eV with the Fermi level in mid-gap (3.61 eV at the valence-band top and −7.66 eV at the conduction-band bottom), under the conditions of growth that favour the defect most, with a chemical potential, counted from the element at 0 K, of −7.85 eV for Ca, in equilibrium with O₂ gas at 1000 K and 1 bar, solid Ca₄P₆O₁₉ from the Materials Project and solid Ca₂P₆O₁₇ from the Materials Project. Under the conditions that favour it least, it costs 1.98 eV more. Where the energy is below zero, the defect would form until it had moved the Fermi level. These energies put the crystal 2 meV per atom above its competing phases of other formulas, which is within the functional's error, so it is taken as level with them, which narrows the chemical potentials' range or fixes them.", "At a charge of −1 the defect can capture an electron from the conduction-band bottom, which frees 4.96 eV. Its luminescence isn't settled, since its levels aren't, so these numbers are only for information. The atoms then move, by 2.8 amu^½ Å in mass-weighted distance, and give 1.60 eV to phonons, so the emission peaks at 3.36 eV. Of that relaxation, 0.39 eV is the correction for the cell's size, mostly for the ions' polarisation beyond it. The motion and its forces are only those within the cell. By the forces that set off that motion, the phonons' mean energy is 98 meV, and so the Huang–Rhys factor is 16. That makes the band 0.93 eV wide at half its height in the cold, and 0.95 eV at 300 K. The two states' parabolas cross 1.8 eV up, which is the classical barrier to capture without light. Any error in HSE06's gap passes into these energies.", "At a charge of +4, +2 and 0 at least one starting structure didn't settle, or rearranged the whole cell, and is left out. At a charge of 0 or above, the vacancy's holes can bond the anions around it in many ways. So further starting structures brought those anions together, or moved one towards the empty site. The most promising new structures, if any, were also relaxed in r²SCAN, and count where it finds them clearly lower. A still lower one isn't ruled out.", "The remaining notes are on the crystal's structure and ground state.", "The crystal lies 18 meV per atom above another structure of this formula, a measured one (COD 4000621) in space group Cc too but with its atoms arranged differently."], "on_the_method": {"known_error": "This sort of defect wasn't checked systematically, but donors' levels deeper than 0.1 eV were 0.4 eV from measured ones on average, and anion vacancies' 0.6 eV; formation energies were 0.5 eV off for Schottky and Frenkel pairs, nearly all in halides, and a like calculation of neutral oxygen vacancies was 0.8 eV off."}}, "run_times": {"this_property": ["Our DFT code, r²SCAN single point (72 atoms, 12 k-points): 14 s on 16 vCPUs (AMD EPYC).", "Our DFT code, HSE06 single point with band energies (72 atoms, 6 k-points, bands at 1 k-point): 6.5 min on 32 vCPUs (AMD EPYC).", "Our DFT code, r²SCAN single point with band energies (72 atoms, 24 k-points, bands at 4 k-points): 42 s on 16 vCPUs (AMD EPYC).", "Our DFT code, r²SCAN DFPT Γ-point phonons, permittivity and Born charges with their ground state (72 atoms, 12 k-points, further k-points of its own for the field's response): 9.6 min on 16 vCPUs (AMD EPYC).", "pydefect, finite-size charge corrections, 58 runs: 2 to 4 s each on 4 vCPUs, summing to 2.3 min.", "Its runs, timed or not, include those on the perfect crystal, and any on an element, but not those behind its hull of competing phases."]}}